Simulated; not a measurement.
{"formula": "Sr(OH)2", "space_group": "Pnma", "property": "relaxed structure and ground state", "method": {"name": "HSEsol", "program": "dft", "in_general": "The crystal is relaxed with density functional theory in a plane-wave PAW code, using HSEsol, a hybrid of PBEsol with a quarter of exact exchange at short range, with spin. DFT starts from a learned potential's guess (PET-MAD or PET-OMat) where that lies near the starting structure, and from the starting structure too where the guess goes far. A few collinear magnetic orders are tried wherever a moment survives, and the relaxation keeps the starting symmetry unless such an order lowers it. All this is at 0 K, for perfectly ordered crystals, without zero-point energy, spin–orbit coupling, a Hubbard U or long-range dispersion forces. Here r²SCAN relaxes each crystal first and searches its magnetic orders. HSEsol then relaxes it again on a coarser k-mesh, and its energy is corrected to the usual mesh by the change that r²SCAN shows between the two. In HSE06, where we tested it, that leaves an error of about 2 meV per atom in an insulator, and up to 20 in a metal. Where both functionals give a crystal no moments and a gap of over 0.15 eV, and r²SCAN shows that the coarser mesh displaces its structure, that is corrected in the same way.", "caveats": ["HSEsol keeps HSE06's screening length, which HSE06's authors chose partly by its agreement with 13 solids' measured band gaps, and this crystal may have been among them."]}, "structure": {"cell": {"a": 9.761, "b": 3.874, "c": 5.939}, "sites": [["Sr", "4c", 0.1594, 0.25, 0.1023], ["O", "4c", 0.3738, 0.25, 0.8733], ["O", "4c", 0.3945, 0.25, 0.346], ["H", "4c", 0.4072, 0.25, 0.1835], ["H", "4c", 0.4724, 0.25, 0.8702]], "relaxed_in": "HSEsol", "starting_structure": "a calculated one from the Materials Project", "before_relaxation": {"space_group": "Pnma", "cell": {"a": 9.838, "b": 3.913, "c": 6.011}, "sites": [["Sr", "4c", 0.1595, 0.25, 0.1024], ["O", "4c", 0.3752, 0.25, 0.8731], ["O", "4c", 0.3937, 0.25, 0.3457], ["H", "4c", 0.4079, 0.25, 0.1849], ["H", "4c", 0.4735, 0.25, 0.8713]]}}, "values": {"volume_Å3_per_atom": 11.23, "density_g_per_cm3": 3.6, "formation_energy_eV_per_atom": -1.958, "band_gap_eV": 5.9, "least_direct_gap_eV": 6.1, "magnetic_order": "none"}, "notes_on_the_results": {"notes": ["Relaxed Sr(OH)₂: space group Pnma, 20 atoms in the primitive cell, 11.23 Å³ per atom, 3.60 g/cm³", "Neighbours: Sr has 7 O at 2.50 to 2.71 Å. O1 has 1 H at 0.96 Å and 3 Sr (1 at 2.50 and 2 at 2.54 Å). O2 has 1 H at 0.97 Å and 4 Sr (2 at 2.52, 1 at 2.60 and 1 at 2.71 Å). H1 has 1 O at 0.97 Å, and faces 1 O at 1.87 Å (O–H···O 163°). H2 has 1 O at 0.96 Å, and faces 2 O at 2.66 Å (O–H···O 120°). The shortest Sr–Sr distance is 3.86 Å.", "Formation energy: −1.958 eV per atom, from fcc Sr (space group Fm-3m, ferromagnetic in the lowest state that our search found in HSEsol, unlike the real metal), O₂ molecules and H₂ molecules.", "Magnetism: no moments.", "r²SCAN had relaxed the crystal to 11.63 Å³ per atom.", "Band gap (HSEsol): 5.90 eV, indirect, from the zone-boundary point k = (0, 0, 0.5) to Γ. The least direct gap is 6.10 eV, at Γ. On this structure r²SCAN's gap is 4.91 eV, and its least direct gap is 5.11 eV. Here k is in the reciprocal axes of the conventional cell."]}, "run_times": {"this_calculation": ["r²SCAN single point, 4 runs (20 atoms): from 3 s (18 k-points) to 22 s (168 k-points) on 4 vCPUs, summing to 44 s.", "r²SCAN relaxation (20 atoms, 40 k-points, 6 steps): 13 s on 4 vCPUs (AMD EPYC).", "HSEsol relaxation (20 atoms, 18 k-points, 7 steps): 2.0 min on 16 vCPUs (Intel Xeon).", "r²SCAN single point with band energies (20 atoms, 40 k-points, bands at 84 k-points): 7 s on 16 vCPUs (Intel Xeon).", "r²SCAN single point with band energies, 2 runs (20 atoms, 40 k-points): 4 s (bands at 7 k-points) and 5 s (bands at 15 k-points) on 4 vCPUs (AMD EPYC).", "HSEsol single point with band energies (20 atoms, 30 k-points, bands at 3 k-points): 29 s on 16 vCPUs (AMD EPYC).", "Together these used 47 vCPU-minutes."]}}